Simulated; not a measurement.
{"formula": "Ni(AsF6)2", "space_group": "P-1", "property": "electric field gradients and quadrupole couplings", "method": {"name": "r²SCAN+U+rVV10 (U = 2.4 eV on Ni)", "program": "our DFT code", "known_error": "In our tests on 74 crystals, none a known magnet or with a U, 83 quadrupole couplings lay typically 10% from the measured ones, but small ones can be far off, and in four salts with nearly degenerate d orbitals Fe's Mössbauer splittings were mostly 1.6 to 3 times too large."}, "notes": ["The gradients are for atoms at rest. Vzz is the tensor's principal value of largest size. A coupling is the size of eQVzz/h, for the isotope's tabulated quadrupole moment Q (Stone, IAEA, INDC(NDS)-0833, 2021). A site's number counts its element's sites in the structure's order.", "The gradient at Ni is less sure than the known error says. In our repeats of gradients over 0.3 × 10²¹ V/m² that passed our other checks, our DFT code's and VASP's sizes differed by over a quarter at 17 of 48 sites of Ni and 12 of 44 of Ir, against 4% of all others.", "The gradients are those of the magnetic state, whose order, uneven filling of the orbitals or slight distortion can give a site a gradient or an asymmetry that the structure's symmetry forbids. Where it makes a site's atoms differ, the largest is given. An NQR line leaves out the hyperfine field of that order, which would split it.", "The remaining notes are on the crystal's structure and ground state.", "In our tests on five chlorides and bromides, the gap in r²SCAN with a U was up to 1.5 eV too narrow. We have tested no fluoride, whose gap may be several eV too narrow.", "r²SCAN+U+rVV10 can choose the wrong magnetic order, or give one to a crystal that really has none."], "caution": "Some of these results are doubtful; see the notes after them.", "values": {"sites": {"Ni": {"Vzz_1e21_V_per_m2": -0.43, "asymmetry": 0.93, "isotope": "61Ni", "quadrupole_coupling_size_MHz": 1.67, "highest_NQR_line_MHz": 0.947}, "As": {"Vzz_1e21_V_per_m2": 3.54, "asymmetry": 0.17, "Vzz_axis": "at 60° to its shortest bond (to F)", "isotope": "75As", "quadrupole_coupling_size_MHz": 26.6, "highest_NQR_line_MHz": 13.4}, "F1": {"Vzz_1e21_V_per_m2": 22.4, "asymmetry": 0.0}, "F2": {"Vzz_1e21_V_per_m2": 19.5, "asymmetry": 0.22}, "F3": {"Vzz_1e21_V_per_m2": 20.3, "asymmetry": 0.19}, "F4": {"Vzz_1e21_V_per_m2": 21.5, "asymmetry": 0.01}, "F5": {"Vzz_1e21_V_per_m2": 18.6, "asymmetry": 0.27}, "F6": {"Vzz_1e21_V_per_m2": 21.7, "asymmetry": 0.01}}}, "structure": {"cell": {"a": 4.777, "b": 5.158, "c": 8.312, "alpha": 74.61, "beta": 89.84, "gamma": 62.49}, "sites": [["Ni", "1a", 0, 0, 0], ["As", "2i", 0.2601, 0.5067, 0.74], ["F", "2i", 0.0217, 0.2721, 0.4294], ["F", "2i", 0.0029, 0.7228, 0.8686], ["F", "2i", 0.0742, 0.2683, 0.7992], ["F", "2i", 0.4378, 0.7307, 0.7144], ["F", "2i", 0.4745, 0.7354, 0.0632], ["F", "2i", 0.4832, 0.7376, 0.3578]], "relaxed_in": "r²SCAN+U+rVV10 (U = 2.4 eV on Ni)", "starting_structure": "a guess, made by putting other elements into another crystal's structure, and relaxing or resizing it with learned potentials"}, "ground_state": {"method": "r²SCAN+U+rVV10", "program": "our DFT code", "energy_above_hull_meV_per_atom": 0, "magnetic_order": "antiferromagnetic"}, "notes_on_the_results": {"notes": ["By Löwdin's projections, As's p orbital along the axis of Vzz holds 0.56 electrons, and the two across it 0.56 each on average. These counts move charge from anions to cations, so they compare only between sites with like neighbours, and to about 0.03 electron. In our tests an imbalance of under 0.2 electron followed the gradient poorly.", "Where the asymmetry is near 1, Vzz's sign and axis say little."]}, "run_times": {"this_property": ["Our DFT code, r²SCAN+U+rVV10 single point with electric field gradients (30 atoms, 128 k-points, spin-polarised): 63 s on 16 vCPUs (AMD EPYC).", "Our DFT code, r²SCAN+U+rVV10 single point (30 atoms, 128 k-points, spin-polarised): 1.9 min on 16 vCPUs (AMD EPYC).", "Together these used 46 vCPU-minutes."]}}